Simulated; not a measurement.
{"formula": "C4H7I2NS2", "space_group": "Cc", "property": "relaxed structure and formation energy", "method": {"name": "r²SCAN+rVV10", "program": "dft", "known_error": "On molecular and organic crystals with hydrogen in our tests, none with a Hubbard U, it put 14 formation energies 0.1 eV per atom below their measured enthalpies, and made volumes 5% too small, on average. Its competing phases and elements may have used any of our builds. Put on one zero, their energies agreed within 0.13 meV per atom in nine of ten, but about one magnetic run in fifty ended in another state."}, "notes": ["The values with spin–orbit coupling rest on a further run, with no atom moved. All the others leave it out.", "The hull is built from a list of measured and predicted phases of these elements, in the same method. Most of those were relaxed by a learned potential and then loosely by DFT, which in a few left the potential's cell as it was.", "The formation energy leaves out zero-point energy, which matters with so much hydrogen.", "The cohesive energy is relative to free atoms, and not to free molecules.", "An organic compound can lie far above the hull and still keep, since its bonds change only over high barriers.", "The groups are judged by their atoms' distances, and leave out bonds to metals.", "A label such as C1 counts that element's sites, in the structure's order.", "The formation energy is relative to graphite, H₂ molecules, N₂ molecules, orthorhombic S₈ and solid I₂.", "Our list of phases has no other structure of this formula, so none was compared.", "In a crystal of molecules, the gap in r²SCAN+rVV10 was typically 35 to 45% narrower than by G₀W₀ in our tests.", "With spin–orbit coupling a gap in r²SCAN+rVV10 is usually too narrow, so it needn't be nearer the real one than the gap without."], "values": {"formation_energy_eV_per_atom": -0.097, "energy_above_hull_meV_per_atom": 154, "cohesive_energy_eV_per_atom": 3.91, "band_gap_eV": 2.51, "gap_is_direct": true, "least_direct_gap_eV": 2.51, "density_g_per_cm3": 2.73, "volume_Å3_per_atom": 14.7, "magnetic_order": "none", "formation_energy_with_spin_orbit_eV_per_atom": -0.095, "band_gap_with_spin_orbit_eV": 2.26, "least_direct_gap_with_spin_orbit_eV": 2.31, "covalent_groups_of_non_metals_per_formula_unit": {"C4H7I2NS2": 1}, "dimensions_of_bonding": 0, "is_polar": true, "nearest_neighbours_Å": {"C–H": 1.09, "C–N": 1.32, "C–S": 1.7, "S–I": 2.65, "I–I": 2.92}, "neighbours": {"C1": "2 H at 1.09 and 1.10 Å (109° apart), 1 N at 1.46 Å and 1 C at 1.52 Å (N–C–C 107°)", "C2": "2 H at 1.09 Å (109° apart), 1 C at 1.52 Å and 1 S at 1.83 Å (C–C–S 106°)", "C3": "1 N at 1.32 Å and 2 S at 1.70 and 1.74 Å", "C4": "3 H at 1.09 Å and 1 N at 1.45 Å", "H1, H2, H3, H4, H5, H6 and H7": "1 C at 1.09 to 1.10 Å", "N": "3 C (1 at 1.32, 1 at 1.45 and 1 at 1.46 Å)", "S1": "1 C at 1.70 Å and 1 I at 2.65 Å (C–S–I 104°)", "S2": "2 C at 1.74 and 1.83 Å (91° apart)", "I1": "1 I at 2.92 Å", "I2": "1 S at 2.65 Å and 1 I at 2.92 Å (S–I–I 178°)"}, "lowest_mixture_of_other_formulas": [{"formula": "NH4I3", "space_group": "Pnma", "share_of_atoms": 0.25, "formation_energy_eV_per_atom": -0.387, "structure_is_from": "the Materials Project"}, {"formula": "CH4", "space_group": "I-43m", "share_of_atoms": 0.234, "formation_energy_eV_per_atom": -0.258, "structure_is_from": "the Materials Project"}, {"formula": "C", "share_of_atoms": 0.203}, {"formula": "NH4I", "space_group": "P4/nmm", "share_of_atoms": 0.188, "formation_energy_eV_per_atom": -0.499, "structure_is_from": "the Materials Project"}, {"formula": "S", "share_of_atoms": 0.125}], "energy_above_that_mixture_meV_per_atom": 154}, "measured": ["Measured at an unlisted temperature: a = 16.121 Å, b = 5.950 Å, c = 13.105 Å and β = 127.53° (Aragoni et al., Crystal Growth & Design, 2007; COD 4504018). The relaxed volume is 5.6% smaller. In the measured cell, the relaxed fractional coordinates put every atom but H within 0.18 Å of its measured place, and every H within 0.44 Å. A measured place of H is often rough, above all where it was found with X-rays, which hardly see H and put it too near the atom that it is bonded to.", "Measured: volume 15.58 Å³/atom (293 K, diffraction)."], "structure": {"cell": {"a": 16.003, "b": 5.895, "c": 12.451, "beta": 126.79}, "sites": [["C", "4a", 0, 0.0565, 0], ["C", "4a", 0.0287, 0.2048, 0.1171], ["C", "4a", 0.3782, 0.1443, 0.3886], ["C", "4a", 0.4079, 0.3873, 0.2541], ["H", "4a", 0.0401, 0.1088, 0.1994], ["H", "4a", 0.0685, 0.0201, 0.0035], ["H", "4a", 0.0981, 0.3062, 0.1548], ["H", "4a", 0.3355, 0.3152, 0.1683], ["H", "4a", 0.4028, 0.4278, 0.7479], ["H", "4a", 0.4733, 0.3293, 0.2549], ["H", "4a", 0.4641, 0.3954, 0.9963], ["N", "4a", 0.425, 0.3168, 0.3773], ["S", "4a", 0.2889, 0.0206, 0.7553], ["S", "4a", 0.4194, 0.0998, 0.5514], ["I", "4a", 0.1278, 0.4246, 0.4534], ["I", "4a", 0.2154, 0.2859, 0.8527]], "relaxed_in": "r²SCAN+rVV10", "before_relaxation": {"source": "a measured one from the Crystallography Open Database", "space_group": "Cc", "cell": {"a": 16.121, "b": 5.95, "c": 13.105, "beta": 127.53}, "sites": [["C", "4a", 0, 0.074, 0], ["C", "4a", 0.0163, 0.1947, 0.1094], ["C", "4a", 0.3764, 0.1313, 0.3925], ["C", "4a", 0.4021, 0.3736, 0.2617], ["H", "4a", 0.0107, 0.0908, 0.1619], ["H", "4a", 0.0653, 0.0648, 0.0114], ["H", "4a", 0.0856, 0.2609, 0.1625], ["H", "4a", 0.3328, 0.329, 0.1901], ["H", "4a", 0.4083, 0.466, 0.7615], ["H", "4a", 0.4522, 0.3041, 0.2547], ["H", "4a", 0.4756, 0.4224, 0.995], ["N", "4a", 0.4219, 0.303, 0.3815], ["S", "4a", 0.2867, 0.0314, 0.7648], ["S", "4a", 0.4193, 0.0897, 0.5482], ["I", "4a", 0.1288, 0.4064, 0.4474], ["I", "4a", 0.2137, 0.2985, 0.8562]]}}, "notes_on_the_results": {"notes": ["DFT reaches this structure both by itself and after a learned potential has taken the relaxation's first steps. No distortion of lower symmetry was looked for, except any that an order of spins or orbitals brings, so the crystal may be unstable against one.", "Its volume ends 6% smaller than in the measured structure from which it began. The calculation leaves out thermal and zero-point expansion.", "The strongest bonds, judged by their lengths, form separate C₄H₇NS₂I₂ groups, and the shortest contact between those is H–H at 2.29 Å. Between atoms other than H it is N–I at 3.62 Å.", "The relaxed crystal is itself among the listed phases, and the Materials Project or the COD lists a sample in its space group.", "No moments survive from a start with parallel spins.", "The band gap is direct, at the zone-boundary point k = (1, 0, 0). The valence bands are as high at the zone-boundary point k = (0.5, 0.5, −0.5), to within 0.01 eV. Here k is in the reciprocal axes of the conventional cell."]}, "run_times": {"relaxation_and_ground_state": ["The learned potential PET-MAD, first guess at the structure, which DFT may not use (32 atoms): 20 s on 4 vCPUs (Intel Xeon).", "r²SCAN+rVV10 single point, 3 runs (32 atoms, 24 k-points): from 8 s to 15 s (spin-polarised) on 16 vCPUs (AMD EPYC), summing to 36 s.", "r²SCAN+rVV10 relaxation, 4 runs (32 atoms): from 22 s (24 k-points, 10 steps) to 28 s (24 k-points, 12 steps) on 16 vCPUs (AMD EPYC), summing to 94 s.", "r²SCAN+rVV10 single point with band energies, 2 runs (32 atoms, 24 k-points): 21 s (bands at 59 k-points) and 51 s (bands at 76 k-points) on 16 vCPUs.", "r²SCAN+rVV10+SOC single point with band energies, 2 runs (32 atoms, 24 k-points): 24 s (bands at 11 k-points) and 33 s (with a search for the band edges over many further k-points) on 16 vCPUs (AMD EPYC).", "Together these used 70 vCPU-minutes."]}}